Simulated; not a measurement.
{"formula": "Yb2RuB6", "space_group": "Pbam", "property": "Mössbauer parameters", "of": {"nucleus": "99Ru"}, "method": {"name": "r²SCAN", "program": "dft", "known_error": "In our tests its isomer shifts missed 11 measured ones by 0.06 mm/s on average, of a range of 1.9."}, "notes": ["The parameters are for atoms at rest. Velocities are for the γ ray of 89.4 keV. The coupling is eQVzz, for the excited level's tabulated quadrupole moment Q of +231 mb (Stone, IAEA, INDC(NDS)-0833, 2021).", "The hyperfine field rests on the calculated magnetic order, leaves out its orbital and dipolar parts, which can be as large, and isn't given as a value. In our tests on two oxides, with parallel spins, it was 0.9 and 2.9 times the measured one.", "The isomer shift is against Ru metal, from the density at the nucleus by a straight line that is fitted to the measured shifts of 11 sites. Four of those are complex ions, which we calculated in salts of our own choice. We haven't compared this nucleus's calculated couplings with measured ones.", "Spin–orbit coupling is left out, which can move the gradients at and beside Yb. In our tests it moved some heavy elements' by next to nothing, and Bi's in Bi₂Se₃ by over half.", "The gradients are those of the magnetic state, whose order, uneven filling of the orbitals or slight distortion can give a site a gradient or an asymmetry that the structure's symmetry forbids.", "The remaining notes are on the crystal's structure and ground state.", "r²SCAN binds trivalent Yb too weakly, by about 0.6 eV for each Yb atom beyond its usual error, and divalent YbCl₂ by 0.4, in our tests against measurement. It also puts Yb's filled 4f levels too high, which narrows the gap of a compound of divalent Yb or closes it.", "r²SCAN can give a metal moments that are too large, or that the real one lacks, and can choose the wrong order."], "caution": "The crystal's structure or ground state is in some doubt; see the notes after the results.", "structure": {"cell": {"a": 9.061, "b": 11.434, "c": 3.593}, "sites": [["Yb", "4g", 0.0577, 0.1303, 0], ["Yb", "4g", 0.1774, 0.4148, 0], ["Ru", "4g", 0.1381, 0.6797, 0], ["B", "4h", 0.0185, 0.2881, 0.5], ["B", "4h", 0.0536, 0.567, 0.5], ["B", "4h", 0.0998, 0.9722, 0.5], ["B", "4h", 0.1301, 0.815, 0.5], ["B", "4h", 0.2089, 0.2352, 0.5], ["B", "4h", 0.2509, 0.0812, 0.5]], "relaxed_in": "r²SCAN", "starting_structure": "a calculated one from the Materials Project"}, "values": {"sites": {"Ru": {"isomer_shift_mm_per_s": -0.18, "quadrupole_coupling_mm_per_s": -0.27, "Vzz_1e21_V_per_m2": -3.48, "asymmetry": 0.23, "Vzz_axis": "at 55° to its shortest bond (to B)", "contact_hyperfine_field_T": null}}}, "ground_state": {"method": "r²SCAN", "program": "dft", "energy_above_hull_meV_per_atom": 0, "magnetic_order": "antiferromagnetic", "kind_of_order_is_decided_in_this_method": false}, "notes_on_the_results": {"notes": ["At Ru the calculation gives a contact hyperfine field of size 0.7 T.", "By Löwdin's projections, Ru's d orbitals hold 7.02 electrons, and dxy + dx²−y² − (dxz + dyz)/2 − dz² is −0.17, with z along the axis of Vzz. These counts move charge from anions to cations, so they compare only between sites with like neighbours, and to about 0.03 electron. A positive imbalance makes Vzz more positive, but uneven p orbitals, which aren't counted, often outweigh it.", "The remaining notes are on the crystal's structure and ground state.", "The magnetic order is undecided, since the lowest states are too close to rank with confidence."]}, "run_times": {"this_property": ["r²SCAN single point with electric field gradients (72 atoms, 144 k-points, spin-polarised): 3.3 min on 32 vCPUs (AMD EPYC).", "r²SCAN single point with electric field gradients (72 atoms, 72 k-points, spin-polarised): 4.2 min on 16 vCPUs (AMD EPYC).", "r²SCAN single point (72 atoms, 120 k-points, spin-polarised): 9.8 min on 16 vCPUs (AMD EPYC).", "Together these used 5.5 vCPU-hours."]}}